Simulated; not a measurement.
{"formula": "Hf4CuInC2", "space_group": "P-6m2", "property": "plasma frequency and Fermi velocity", "method": {"name": "r²SCAN", "program": "The DFT code and BoltzTraP2 26.3.1", "known_error": "In our tests on 28 metals, its plasma frequencies missed the measured ones by 13% in the median and were mostly too high, most of all in the magnets Fe and FeSn, at 1.7 and 2.6 times the measured."}, "notes": ["BoltzTraP2 interpolated the bands from 1960 irreducible k-points. The sums over the Fermi surface are at 300 K, without spin–orbit coupling. The plasma frequency is Drude's, unscreened. All electrons are taken to have one mean free path λ, which isn't calculated. Correlations that make electrons heavier are left out."], "values": {"plasma_frequency_eV": 3.53, "rms_fermi_velocity_1e5_m_per_s": 3.64, "resistivity_times_mean_free_path_1e-16_ohm_m2": 16.5, "lowest_plasma_frequency_eV": 1.89, "highest_plasma_frequency_eV": 4.11, "resistivity_times_mean_free_path_along_best_axis_1e-16_ohm_m2": 12.4, "resistivity_times_mean_free_path_along_worst_axis_1e-16_ohm_m2": 46.9}, "structure": {"cell": {"a": 3.286, "c": 14.081}, "sites": [["Hf", "2g", 0, 0, 0.3236], ["Hf", "2h", "1/3", "2/3", 0.1443], ["Cu", "1a", 0, 0, 0], ["In", "1d", "1/3", "2/3", 0.5], ["C", "2i", "2/3", "1/3", 0.238]], "relaxed_in": "r²SCAN", "starting_structure": "a calculated one from the Open Quantum Materials Database"}, "ground_state": {"method": "r²SCAN", "program": "dft", "energy_above_hull_meV_per_atom": 105, "magnetic_order": "none"}, "notes_on_the_results": {"notes": ["The plasma frequency is 4.11 eV in the ab plane and 1.89 along c, with a root mean square of 3.53. On their own k-mesh, these sums have 0.59 states per eV and atom at the Fermi level.", "The resistivity times λ is 12.4 × 10⁻¹⁶ Ω m² in the ab plane and 46.9 along c, with a harmonic mean of 16.5."]}, "run_times": {"this_property": ["r²SCAN single point with band energies, 2 runs (8 atoms, 432 k-points): 18 s (bands at 72 k-points) and 25 s (bands at 132 k-points) on 4 vCPUs (AMD EPYC).", "r²SCAN single point with band energies, 7 runs (8 atoms, 432 k-points): from 14 s (bands at 320 k-points) to 51 s (bands at 1,960 k-points) on 16 vCPUs, summing to 3.1 min.", "BoltzTraP2, band interpolation and Boltzmann transport, 5 runs (8 atoms, 5 bands): from 4 s (72 irreducible k-points) to 38 s (1,960 irreducible k-points) on 4 vCPUs (AMD EPYC), summing to 60 s.", "Together these used 56 vCPU-minutes."]}}